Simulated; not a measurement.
{"title": "First ligand exchange, on amorphous SiO₂ with 4.1 OH per nm²: SiHCl₃ binds at O–H and loses Cl as HCl", "sort": "first ligand exchange", "process": "Steps of this sort occur in a precursor's half-cycle of atomic layer deposition. These molecules and this surface are one of many combinations that were calculated for comparison, and need not be a working process.", "equation": "O–H* + SiHCl₃ → O–SiHCl₂* + HCl", "notation": "A star marks what is bound to the surface.", "surface": "amorphous SiO₂ with 4.1 OH per nm²", "molecules": ["SiHCl₃, trichlorosilane (TCS)", "HCl, hydrogen chloride"], "series": [{"series": "on several surfaces: SiHCl₃ binds at X–H and loses Cl as HCl", "what_changes": "the surface", "here": "amorphous SiO₂ with 4.1 OH per nm²"}, {"series": "on amorphous SiO₂ with 4.1 OH per nm²: SiHL₃ binds at O–H and loses L as HL", "what_changes": "the ligand L", "here": "Cl"}, {"series": "on amorphous SiO₂ with 4.1 OH per nm²: a precursor of Si binds at O–H and loses Cl as HCl", "what_changes": "the rest of the precursor", "here": "SiHCl₃"}, {"series": "on amorphous SiO₂ with 4.1 OH per nm²: SiHCl₃ binds at O–H and loses L as HL", "what_changes": "which ligand L reacts", "here": "Cl"}, {"series": "on amorphous SiO₂ with 4.1 OH per nm²: SiHCl₃ loses one Cl after another, the first as it arrives from the gas", "what_changes": "the number of ligands already lost", "here": 0}], "method": {"slab": "The slab was cut from a glass that the learned potential PET-MAD-S 1.6 quenched from the melt, and that r²SCAN+rVV10 relaxed to zero stress. Its lower part is held, and the cut bonds there are capped with H or OH. That potential chose which silanols to condense, and annealed the top, and r²SCAN+rVV10 then chose among several forms. This is one patch of 1.5 nm² of one glass, whose sites differ from each other and from other patches'. It has strained small rings, and hollows about 5 Å deep. For this record DFT relaxed all but the 34 held atoms of the slab's 101 (Si₂₉H₁₂O₆₀), in a periodic cell of 12.05 by 12.04 Å at 91° (1.45 nm²) that is 27.5 Å high.", "dft": "Plane-wave PAW DFT in our DFT code, with a cutoff of 540 eV (around which the plane waves fade out), the Γ point alone, Gaussian smearing of 0.01 eV and a dipole correction. Each gas is one molecule in a box, at the same cutoff. Structures were converged on r²SCAN+rVV10's own forces, to 0.03 eV/Å unless a doubt says otherwise, by our optimiser, in which a learned potential only chooses the next point. Each energy is then a single point with a search for lower electronic states, magnetic ones included. The values in HSE06-D3(BJ), rev-vdW-DF2, RPBE and ωB97M-V are such single points on r²SCAN+rVV10's structures, and not those methods' own minima or saddles. RPBE has no dispersion term, so can put a state that dispersion binds, as it does a large adsorbed molecule, far too high.", "search": "Paths were searched with the potential PET-MAD (PET-MAD-S 1.6, learned from r²SCAN without spin), with D3(BJ) added. From 14 choices of reacting atoms it relaxed 224 poses with the bonds half made, tried to climb from 37 of them to saddles, and drove the bonds from 20 other starts, and found 39 paths, repeats included. The choices were of these sorts: at an OH bonded to one Si, with that group's own hydrogen; at an OH bonded to one Si, whose proton is passed on by an OH bonded to one Si. A second learned potential made 192 further searches for saddles and relaxed 200 poses of the adsorbed gas. 10 of the lowest paths were then tried in DFT. The record gives one that runs downhill from the gas if there is one, and otherwise the lowest, preferring those without side reactions. Each saddle has a negative curvature in DFT, and was followed down on both sides. A lower path, or another reaction altogether, may exist. Any barrier between the gas and the path's start wasn't searched for in DFT.", "clusters": "A value “on a cluster” is the slab's in ωB97M-V, plus the named method's less ωB97M-V's on H5Cl3OSi2, which is cut from each structure around the reacting atoms, with H on its 3 cut bonds. A gas is its own cluster. Those runs are our DFT code's, all-electron and scalar-relativistic, with the functionals in x2c-TZVPPall with added diffuse functions, and with no counterpoise correction. CCSD(T) is on restricted Hartree–Fock orbitals, with a frozen core and frozen natural orbitals, in x2c-TZVPPall, and MP2 adds the step to x2c-QZVPPall with diffuse functions, without extrapolating. Whatever the cluster leaves out, such as most of a molecule's binding by dispersion, stays the hybrid's. As a test of the cut, the change from r²SCAN+rVV10 to ωB97M-V in the barrier differs by 0.06 eV between cluster and slab, or 8% of that value.", "zero_point_terms": "They are harmonic, from the vibrations of 8 atoms at and around the reacting bonds, with all the others held. Each is for r²SCAN+rVV10's own states, and needn't suit a method whose value is between others.", "warnings": "The optimiser's points go through the program's interface for dynamics, which can warn of a trajectory's energy whenever the search jumps to an unrelated structure. A real change of electronic state at a given structure shows against its single point, and is then listed as a doubt."}, "known_errors": ["This sort of step missed our check against measurements. Against 4 measured apparent activation energies, of silanes with silica's OH and of water with Al–CH₃, with zero-point terms added, r²SCAN+rVV10 was off by 0.27 eV on average (31% of their mean size), and too low in 2. On the same structures the error was 0.26 eV (30%) in HSE06-D3(BJ), 0.28 eV (33%) in rev-vdW-DF2, 0.48 eV (56%) in RPBE. Of 5 differences over 0.3 eV between those cases, r²SCAN+rVV10 had the right sign in 3, and was off by 0.45 eV (55%) on average. One reference was measured in supercritical CO₂, and one is our slope through two measured rates. No barrier of a metal precursor, or on a nitride, was checked. As a rough test of energies, one molecule's ligand exchanges in r²SCAN+rVV10 released this share of a whole cycle's measured heat, which includes the film's condensation: 72% for Al₂O₃.", "In 97 random steps of this kind, searched with one potential, a second search with twice the tries found a path more than 0.1 eV lower, or one with no barrier, in 16, where barriers averaged 0.9 eV. Three slower ones hadn't ended, and neither search can find a mechanism that wasn't among its routes.", "On our structures, mostly of non-metals, VASP's single points repeated 133 of r²SCAN+rVV10's barriers to 0.008 eV on average (1% of their mean size), and 159 reaction energies to 0.012 eV (1%). A finer k-mesh moved such values by under 0.01 eV on average (under 1%), and by 0.17 eV at most.", "Energies are electronic ones, extrapolated to no smearing, with no zero-point, thermal or entropy terms and no spin–orbit coupling. They hold for this slab and coverage, and the slab's size wasn't varied for this case."], "reacting_bonds": {"site_and_mechanism": "at an OH bonded to one Si, with that group's own hydrogen", "bonds_to_form": ["H101–Cl104", "Si102–O100"], "bonds_to_break": ["O100–H101", "Si102–Cl104"]}, "outcome": "Two saddles were found on the path.", "values": [{"quantity": "barrier", "definition": "The energy of saddle 2 less that of the adsorbed complex. It's the path's largest rise from a minimum to a later saddle. The path itself starts 0.22 eV above the latter, and no barrier between those two was calculated.", "eV": {"r²SCAN+rVV10": 0.76, "CCSD(T) on a cluster": 0.92, "HSE06-D3(BJ)": 0.92, "rev-vdW-DF2": 0.8, "RPBE": 0.83, "ωB97M-V": 0.85}, "agreement": "The slab's 4 methods with dispersion span 0.16 eV, or 21% of r²SCAN+rVV10's value.", "zero_point_term_to_add_eV": {"r²SCAN+rVV10": -0.02}}, {"quantity": "saddle's energy from the gas", "definition": "The energy of saddle 2 less that of the reactants apart. It's negative where the saddle lies below the gas's level.", "eV": {"r²SCAN+rVV10": 0.13, "CCSD(T) on a cluster": 0.24, "HSE06-D3(BJ)": 0.14, "rev-vdW-DF2": 0.22, "RPBE": 1.15, "ωB97M-V": 0.17}, "agreement": "The slab's 4 methods with dispersion agree on the sign, and span 0.09 eV, or 69% of r²SCAN+rVV10's value. RPBE, without dispersion, has the same sign as r²SCAN+rVV10.", "zero_point_term_to_add_eV": {"r²SCAN+rVV10": -0.01}}, {"quantity": "reverse barrier", "definition": "The energy of saddle 2 less that of the path's end. It's the largest such rise on the way back from the path's end.", "eV": {"r²SCAN+rVV10": 0.88, "CCSD(T) on a cluster": 1.01, "HSE06-D3(BJ)": 0.9, "rev-vdW-DF2": 0.84, "RPBE": 1.05, "ωB97M-V": 0.89}, "agreement": "The slab's 4 methods with dispersion span 0.06 eV, or 7% of r²SCAN+rVV10's value.", "zero_point_term_to_add_eV": {"r²SCAN+rVV10": 0.03}}, {"quantity": "largest rise", "definition": "Each method's own largest rise from one state to a later one, between the reactants and the products, among the states that it calculated. In r²SCAN+rVV10 it's from the adsorbed complex to saddle 2.", "eV": {"r²SCAN+rVV10": 0.76, "CCSD(T) on a cluster": 0.92, "HSE06-D3(BJ)": 0.92, "rev-vdW-DF2": 0.8, "RPBE": 1.15, "ωB97M-V": 0.85}, "agreement": "The slab's 4 methods with dispersion span 0.16 eV, or 21% of r²SCAN+rVV10's value.", "zero_point_term_to_add_eV": {"r²SCAN+rVV10": -0.02}}, {"quantity": "adsorption energy", "definition": "The energy of the adsorbed complex less that of the reactants apart. It's negative where the gas binds, before it reacts. Only places near the reacting sites were searched.", "eV": {"r²SCAN+rVV10": -0.63, "CCSD(T) on a cluster": -0.68, "HSE06-D3(BJ)": -0.78, "rev-vdW-DF2": -0.58, "RPBE": 0.32, "ωB97M-V": -0.68}, "agreement": "The slab's 4 methods with dispersion agree on the sign, and span 0.20 eV, or 32% of r²SCAN+rVV10's value. RPBE, without dispersion, has the opposite sign to r²SCAN+rVV10.", "zero_point_term_to_add_eV": {"r²SCAN+rVV10": 0.02}}, {"quantity": "reaction energy", "definition": "The energy of the products apart less that of the reactants apart. It's negative where the step releases energy. The surface after was relaxed from this path's end, and may not be in its lowest form.", "eV": {"r²SCAN+rVV10": -0.31, "CCSD(T) on a cluster": -0.42, "HSE06-D3(BJ)": -0.38, "rev-vdW-DF2": -0.25, "RPBE": 0.13, "ωB97M-V": -0.37}, "agreement": "The slab's 4 methods with dispersion agree on the sign, and span 0.13 eV, or 42% of r²SCAN+rVV10's value. RPBE, without dispersion, has the opposite sign to r²SCAN+rVV10.", "zero_point_term_to_add_eV": {"r²SCAN+rVV10": -0.1}}, {"quantity": "reaction energy to the lowest product found", "definition": "The same equation's energy, to the lowest product of a separate search over sites and conformers, which a learned potential proposed and DFT relaxed. No path to that product was calculated. This case's series take this value. Its route or site, before it relaxed: at an OH bonded to one Si, with that group's own hydrogen. In it O92 is bonded to Si102 and Si71; Si102 is bonded to H103, O92, Cl106 and Cl105.", "eV": {"r²SCAN+rVV10": -0.56, "HSE06-D3(BJ)": -0.62, "rev-vdW-DF2": -0.51, "RPBE": -0.04, "ωB97M-V": -0.6}, "agreement": "The slab's 4 methods with dispersion agree on the sign, and span 0.11 eV, or 20% of r²SCAN+rVV10's value. RPBE, without dispersion, has the same sign as r²SCAN+rVV10."}, {"quantity": "reaction energy before anything leaves", "definition": "The energy of the path's end less that of the reactants apart.", "eV": {"r²SCAN+rVV10": -0.74, "CCSD(T) on a cluster": -0.77, "HSE06-D3(BJ)": -0.76, "rev-vdW-DF2": -0.62, "RPBE": 0.1, "ωB97M-V": -0.73}, "agreement": "The slab's 4 methods with dispersion agree on the sign, and span 0.14 eV, or 19% of r²SCAN+rVV10's value. RPBE, without dispersion, has the opposite sign to r²SCAN+rVV10.", "zero_point_term_to_add_eV": {"r²SCAN+rVV10": -0.04}}, {"quantity": "desorption energy of what leaves", "definition": "The energy of the products apart less that of the path's end. It includes the surface's relaxation afterwards, and no barrier to it was searched for.", "eV": {"r²SCAN+rVV10": 0.43, "CCSD(T) on a cluster": 0.34, "HSE06-D3(BJ)": 0.39, "rev-vdW-DF2": 0.37, "RPBE": 0.03, "ωB97M-V": 0.36}, "agreement": "The slab's 4 methods with dispersion agree on the sign, and span 0.07 eV, or 16% of r²SCAN+rVV10's value.", "zero_point_term_to_add_eV": {"r²SCAN+rVV10": -0.06}}], "rate_constants": {"about": "log₁₀ of rates in s⁻¹ over one saddle at one site, by harmonic transition-state theory. Each takes its method's energies, and r²SCAN+rVV10's quantum vibrations of the atoms that the zero-point terms cover, with those under 50 cm⁻¹ raised to that. The spread is that of the methods with dispersion. It isn't the whole error, since tunnelling, other paths, anharmonic motion and the other atoms' entropy are left out. None is given where a barrier is too low for the theory, or from a molecule that the method binds by under 3kT. They haven't been checked against measurements, and aren't rates of growth or etching.", "tables": [{"of": "From the gas over saddle 2. It's for a free site and an ideal gas at 1 Torr, and holds while adsorbed molecules mostly desorb again. None is given where they would mostly fill the site.", "rates": [{"celsius": 100, "log10_per_second": {"r²SCAN+rVV10": -2.2, "CCSD(T) on a cluster": -3.6, "HSE06-D3(BJ)": -2.3, "rev-vdW-DF2": -3.4, "RPBE": -15.9, "ωB97M-V": -2.7}, "spread_in_decades": 1.4}, {"celsius": 200, "log10_per_second": {"r²SCAN+rVV10": -1.7, "CCSD(T) on a cluster": -2.9, "HSE06-D3(BJ)": -1.8, "rev-vdW-DF2": -2.7, "RPBE": -12.6, "ωB97M-V": -2.1}, "spread_in_decades": 1.2}, {"celsius": 300, "log10_per_second": {"r²SCAN+rVV10": -1.4, "CCSD(T) on a cluster": -2.4, "HSE06-D3(BJ)": -1.5, "rev-vdW-DF2": -2.2, "RPBE": -10.3, "ωB97M-V": -1.7}, "spread_in_decades": 1.0}, {"celsius": 400, "log10_per_second": {"r²SCAN+rVV10": -1.2, "CCSD(T) on a cluster": -2.0, "HSE06-D3(BJ)": -1.2, "rev-vdW-DF2": -1.8, "RPBE": -8.8, "ωB97M-V": -1.4}, "spread_in_decades": 0.8}]}, {"of": "From the adsorbed complex over saddle 2. The molecule can desorb instead, so this doesn't rank gases by how readily they react.", "rates": [{"celsius": 100, "log10_per_second": {"r²SCAN+rVV10": 1.5, "CCSD(T) on a cluster": -0.7, "HSE06-D3(BJ)": -0.6, "rev-vdW-DF2": 1.0, "RPBE": null, "ωB97M-V": 0.3}, "spread_in_decades": 2.2}, {"celsius": 200, "log10_per_second": {"r²SCAN+rVV10": 3.5, "CCSD(T) on a cluster": 1.8, "HSE06-D3(BJ)": 1.9, "rev-vdW-DF2": 3.1, "RPBE": null, "ωB97M-V": 2.6}, "spread_in_decades": 1.7}, {"celsius": 300, "log10_per_second": {"r²SCAN+rVV10": 4.9, "CCSD(T) on a cluster": 3.4, "HSE06-D3(BJ)": 3.5, "rev-vdW-DF2": 4.5, "RPBE": null, "ωB97M-V": 4.1}, "spread_in_decades": 1.5}, {"celsius": 400, "log10_per_second": {"r²SCAN+rVV10": 5.8, "CCSD(T) on a cluster": 4.6, "HSE06-D3(BJ)": 4.6, "rev-vdW-DF2": 5.5, "RPBE": null, "ωB97M-V": 5.1}, "spread_in_decades": 1.2}]}, {"of": "Backwards from the path's end over saddle 2. The molecule can desorb instead, so this doesn't rank gases by how readily they react.", "rates": [{"celsius": 100, "log10_per_second": {"r²SCAN+rVV10": -0.5, "CCSD(T) on a cluster": -2.3, "HSE06-D3(BJ)": -0.9, "rev-vdW-DF2": -0.1, "RPBE": null, "ωB97M-V": -0.7}, "spread_in_decades": 2.2}, {"celsius": 200, "log10_per_second": {"r²SCAN+rVV10": 2.1, "CCSD(T) on a cluster": 0.7, "HSE06-D3(BJ)": 1.8, "rev-vdW-DF2": 2.4, "RPBE": null, "ωB97M-V": 1.9}, "spread_in_decades": 1.7}, {"celsius": 300, "log10_per_second": {"r²SCAN+rVV10": 3.8, "CCSD(T) on a cluster": 2.6, "HSE06-D3(BJ)": 3.5, "rev-vdW-DF2": 4.0, "RPBE": null, "ωB97M-V": 3.6}, "spread_in_decades": 1.4}, {"celsius": 400, "log10_per_second": {"r²SCAN+rVV10": 4.9, "CCSD(T) on a cluster": 4.0, "HSE06-D3(BJ)": 4.7, "rev-vdW-DF2": 5.2, "RPBE": null, "ωB97M-V": 4.8}, "spread_in_decades": 1.2}]}]}, "notes": ["The first path began above the adsorbed complex, and had its top at +0.30 eV from the reactants apart in r²SCAN+rVV10. So the potential also drove the step's bonds from that complex, and DFT tried the lowest of those paths. This record gives the second path. The first's last energy is -0.26 eV."], "states": {"about": "All of these are r²SCAN+rVV10's, unless a key names another method. An atom's number is its place in the cell, and a bonded neighbour is any atom within about 1.3 times the sum of the covalent radii, which at a saddle can be a mere contact. Energies count from the surface before the step, with any arriving gas far away. An imaginary wavenumber is from DFT's curvature along a direction that the optimiser's model gave, so its size is a lower limit. Stiff vibrations are the harmonic ones above 1300 cm⁻¹, of the atoms around the reacting bonds alone. A slab's gap and edges are those of the whole thin slab at its k-points, surface states and underside included, so they aren't the material's own. Where a molecule has no bound empty level, its LUMO is a state of its box. The dipole is the whole cell's, and is positive where its positive end is on top.", "in_order": [{"state": "the surface before the step", "is": "a minimum", "lengths_Å": {"O100–H101": 0.96}, "stiff_vibrations_per_cm": [3867], "bonded_neighbours_Å": {"O100": "H101 0.96, Si79 1.63", "H101": "O100 0.96"}, "bader_charges_e": {"O100": -1.44, "H101": 0.62}, "gap_eV": {"r²SCAN+rVV10": 6.22, "HSE06-D3(BJ)": 7.34}, "band_edges_from_the_vacuum_eV": {"r²SCAN+rVV10": {"highest_filled": -8.15, "lowest_empty": -1.93}, "HSE06-D3(BJ)": {"highest_filled": -9.09, "lowest_empty": -1.75}}, "dipole_e_Å": -0.49}, {"state": "the arriving gas", "is": "a molecule of SiHCl₃", "lengths_Å": {"Si102–Cl104": 2.03}, "stiff_vibrations_per_cm": [2303], "bonded_neighbours_Å": {"Si102": "H103 1.47, Cl104 2.03, Cl105 2.03, Cl106 2.03", "Cl104": "Si102 2.03"}, "bader_charges_e": {"Si102": 2.97, "Cl104": -0.77}, "homo_lumo_gap_eV": {"r²SCAN+rVV10": 7.45, "HSE06-D3(BJ)": 8.21}}, {"state": "the adsorbed complex", "is": "a minimum off the path, the lowest that was found with the gas whole, which may lie at another site", "energy_eV": -0.63, "lengths_Å": {"Si102–Cl104": 2.06, "Cl104–H101": 2.57, "Cl106–Si72": 3.81}, "stiff_vibrations_per_cm": [2327, 3804], "bonded_neighbours_Å": {"Si72": "O94 1.60, O96 1.63, O70 1.63, O60 1.64", "H101": "O100 0.96", "Si102": "H103 1.46, Cl106 2.02, Cl105 2.03, Cl104 2.06", "Cl104": "Si102 2.06", "Cl106": "Si102 2.02"}, "bader_charges_e": {"Si72": 3.34, "H101": 0.63, "Si102": 2.96, "Cl104": -0.77, "Cl106": -0.76, "sum over the atoms from the gas": 0.02}, "gap_eV": {"r²SCAN+rVV10": 6.32, "HSE06-D3(BJ)": 7.32}, "dipole_e_Å": -0.4}, {"state": "the path's start", "is": "a minimum", "energy_eV": -0.41, "lengths_Å": {"H101–Cl104": 3.21, "Si102–O100": 3.42, "O100–H101": 0.97, "Si102–Cl104": 2.05}}, {"state": "saddle 1", "is": "a saddle", "energy_eV": 0.06, "lengths_Å": {"H101–Cl104": 2.42, "Si102–O100": 1.84, "O100–H101": 1.03, "Si102–Cl104": 2.27}, "angles_deg": {"O100–H101–Cl104": 97, "Si102–Cl104–H101": 63, "H101–O100–Si102": 115, "Cl104–Si102–O100": 83}, "imaginary_wavenumber_per_cm": 53, "stiff_vibrations_per_cm": [1402, 2242, 2534], "bonded_neighbours_Å": {"O100": "H101 1.03, Si79 1.70, Si102 1.84", "H101": "O100 1.03", "Si102": "H103 1.47, O100 1.84, Cl105 2.04, Cl106 2.13, Cl104 2.27", "Cl104": "Si102 2.27"}, "bader_charges_e": {"O100": -1.57, "H101": 0.68, "Si102": 2.99, "Cl104": -0.76}, "gap_eV": {"r²SCAN+rVV10": 5.29, "HSE06-D3(BJ)": 6.1}, "dipole_e_Å": -0.83}, {"state": "intermediate 1", "is": "a minimum", "energy_eV": 0.0, "lengths_Å": {"H101–Cl104": 2.51, "Si102–O100": 1.77, "O100–H101": 1.07, "Si102–Cl104": 2.39}}, {"state": "saddle 2", "is": "a saddle", "energy_eV": 0.13, "lengths_Å": {"H101–Cl104": 2.05, "Si102–O100": 1.76, "O100–H101": 1.03, "Si102–Cl104": 2.91}, "angles_deg": {"O100–H101–Cl104": 133, "Si102–Cl104–H101": 51, "H101–O100–Si102": 106, "Cl104–Si102–O100": 71}, "imaginary_wavenumber_per_cm": 86, "stiff_vibrations_per_cm": [2378, 2597], "bonded_neighbours_Å": {"O100": "H101 1.03, Si79 1.73, Si102 1.76", "H101": "O100 1.03", "Si102": "H103 1.45, O100 1.76, Cl105 2.00, Cl106 2.04", "Cl104": "none"}, "bader_charges_e": {"O100": -1.58, "H101": 0.68, "Si102": 3.02, "Cl104": -0.72}, "gap_eV": {"r²SCAN+rVV10": 5.28, "HSE06-D3(BJ)": 6.13}, "dipole_e_Å": -0.81}, {"state": "the path's end", "is": "a minimum", "energy_eV": -0.74, "lengths_Å": {"H101–Cl104": 1.33, "Si102–O100": 1.62, "O100–H101": 2.7, "Si102–Cl104": 3.47}, "stiff_vibrations_per_cm": [2279, 2330], "bonded_neighbours_Å": {"O100": "Si79 1.62, Si102 1.62", "H101": "Cl104 1.33", "Si102": "H103 1.46, O100 1.62, Cl105 2.03, Cl106 2.04", "Cl104": "H101 1.33"}, "bader_charges_e": {"O100": -1.68, "H101": 0.42, "Si102": 3.07, "Cl104": -0.44}, "gap_eV": {"r²SCAN+rVV10": 6.29, "HSE06-D3(BJ)": 7.18}, "dipole_e_Å": -0.63}, {"state": "the surface after the step", "is": "a minimum", "lengths_Å": {"Si102–O100": 1.59}, "stiff_vibrations_per_cm": [2315], "bonded_neighbours_Å": {"O100": "Si102 1.59, Si79 1.61", "Si102": "H103 1.46, O100 1.59, Cl105 2.03, Cl106 2.06"}, "bader_charges_e": {"O100": -1.69, "Si102": 3.07}, "gap_eV": {"r²SCAN+rVV10": 6.13, "HSE06-D3(BJ)": 7.29}, "band_edges_from_the_vacuum_eV": {"r²SCAN+rVV10": {"highest_filled": -7.93, "lowest_empty": -1.8}, "HSE06-D3(BJ)": {"highest_filled": -8.88, "lowest_empty": -1.59}}, "dipole_e_Å": -0.41}, {"state": "the leaving gas", "is": "a molecule of HCl", "lengths_Å": {"H101–Cl104": 1.28}, "stiff_vibrations_per_cm": [2970], "bonded_neighbours_Å": {"H101": "Cl104 1.28", "Cl104": "H101 1.28"}, "bader_charges_e": {"H101": 0.29, "Cl104": -0.29}, "homo_lumo_gap_eV": {"r²SCAN+rVV10": 7.77, "HSE06-D3(BJ)": 8.29}}]}, "structures": {"about": "Positions in Å of the reacting groups and the atoms that hold them, with the vacuum along +z. The slab is periodic in its plane, so two bonded atoms may be printed a cell apart. The minima and saddles are r²SCAN+rVV10's.", "the path's start": "Si79 11.19 6.58 14.85; O100 11.26 5.31 15.84; H101 10.38 4.92 15.99; Si102 13.74 3.60 17.46; H103 14.72 2.86 18.27; Cl104 11.88 3.03 18.11; Cl105 14.00 5.58 17.73; Cl106 13.96 3.08 15.52", "saddle 1": "Si79 11.24 6.59 14.84; O100 11.04 5.27 15.90; H101 10.04 5.05 15.95; Si102 12.12 4.39 17.10; H103 12.80 3.15 17.49; Cl104 10.23 3.21 17.52; Cl105 12.13 5.73 18.64; Cl106 13.76 4.92 15.85", "saddle 2": "Si79 11.24 6.59 14.85; O100 11.30 5.26 15.96; H101 10.43 4.75 16.21; Si102 12.59 4.48 16.88; H103 12.65 3.06 16.60; Cl104 10.06 3.15 17.43; Cl105 12.49 5.13 18.77; Cl106 14.27 5.27 16.04", "the path's end": "Si79 11.29 6.52 14.88; O100 11.55 5.23 15.83; H101 9.24 4.23 16.81; Si102 12.69 4.66 16.83; H103 12.54 3.22 16.99; Cl104 9.61 3.38 17.77; Cl105 12.56 5.60 18.63; Cl106 14.54 5.01 16.04"}, "run_times": ["search for the step's paths with the learned potential PET-MAD and D3(BJ) (106 atoms): 3,040 s on 16 vCPUs (Intel Xeon).", "first guesses at the step's saddles with the learned potential PET-MAD and D3(BJ) (106 atoms): 553 s on 16 vCPUs (AMD EPYC).", "searches for saddles and their ends with a learned potential, and not DFT, 3 runs (106 atoms): 66 to 357 s each on one shared H100.", "turning groups about their bonds, with no energies: 2 s on 4 vCPUs (AMD EPYC).", "relaxations with a learned potential, and not DFT, 2 runs (104 to 106 atoms): 28 to 35 s each on one shared H100.", "checks of the proposed structures with the learned potential PET-MAD and D3(BJ), 2 runs (106 atoms): 44 to 207 s each on 8 vCPUs (Intel Xeon).", "r²SCAN+rVV10 relaxation in our DFT code, with the learned potential PET-MAD choosing the steps, 12 runs (101 to 106 atoms): 30 to 218 s each on 16 vCPUs (AMD EPYC, AMD EPYC 9755, Intel Xeon).", "r²SCAN+rVV10 single point in our DFT code, with a search for lower electronic states, 20 runs (101 to 106 atoms): 40 to 137 s each on 16 vCPUs (AMD EPYC, AMD EPYC 9755, Intel Xeon).", "r²SCAN+rVV10 relaxation of a molecule in our DFT code, with the learned potential PET-MAD choosing the steps, 3 runs (2 to 5 atoms): 12 to 20 s each on 8 vCPUs (AMD EPYC, AMD EPYC 9755).", "r²SCAN+rVV10 single point of a molecule in our DFT code, with a search for lower electronic states, 3 runs (2 to 5 atoms): 19 to 26 s each on 8 vCPUs (AMD EPYC, AMD EPYC 9755).", "r²SCAN+rVV10 search for saddles and their ends in our DFT code, with the learned potential PET-MAD choosing the steps, 2 runs (106 atoms): 1,093 to 2,075 s each on 16 vCPUs (AMD EPYC, AMD EPYC 9755).", "search for the lowest product with the learned potential PET-MAD and D3(BJ) (106 atoms): 590 s on 16 vCPUs (AMD EPYC).", "rev-vdW-DF2 single point in our DFT code, with a search for lower electronic states, 2 runs (101 to 104 atoms): 30 to 40 s each on 16 vCPUs (AMD EPYC).", "RPBE single point in our DFT code, with a search for lower electronic states, 2 runs (101 to 104 atoms): 18 to 35 s each on 16 vCPUs (AMD EPYC).", "HSE06-D3(BJ) single point in our DFT code, with a search for lower electronic states, 2 runs (101 to 104 atoms): 15 s each on one H200.", "ωB97M-V single point in our DFT code, with a search for lower electronic states, 2 runs (101 to 104 atoms): 30 to 31 s each on one H200.", "rev-vdW-DF2 single point of a molecule in our DFT code, with a search for lower electronic states, 3 runs (2 to 5 atoms): 19 to 25 s each on 8 vCPUs (AMD EPYC, AMD EPYC 9755).", "RPBE single point of a molecule in our DFT code, with a search for lower electronic states, 3 runs (2 to 5 atoms): 7 to 15 s each on 8 vCPUs (AMD EPYC, AMD EPYC 9755).", "HSE06-D3(BJ) single point of a molecule in our DFT code, with a search for lower electronic states, 3 runs (2 to 5 atoms): 17 to 33 s each on 8 vCPUs (AMD EPYC, AMD EPYC 9755).", "ωB97M-V single point of a molecule in our DFT code, with a search for lower electronic states, 3 runs (2 to 5 atoms): 47 to 119 s each on 8 vCPUs (AMD EPYC, AMD EPYC 9755).", "rev-vdW-DF2 single points on 4 structures in our DFT code, with a search for lower electronic states (106 atoms): 203 s on 16 vCPUs (AMD EPYC).", "RPBE single points on 4 structures in our DFT code, with a search for lower electronic states (106 atoms): 94 s on 16 vCPUs (AMD EPYC).", "HSE06-D3(BJ) single points on 4 structures in our DFT code, with a search for lower electronic states (106 atoms): 48 s on one H200.", "ωB97M-V single points on 4 structures in our DFT code, with a search for lower electronic states (106 atoms): 102 s on one H200.", "r²SCAN+rVV10 force constants by finite differences in our DFT code, 11 runs (101 to 106 atoms): 128 to 769 s each on 16 vCPUs (AMD EPYC, AMD EPYC 9755).", "r²SCAN+rVV10 force constants by finite differences in our DFT code, 3 runs (2 to 5 atoms): 38 to 127 s each on 8 vCPUs (AMD EPYC, AMD EPYC 9755).", "search for paths from the adsorbed complex with the learned potential PET-MAD and D3(BJ) (106 atoms): 1,641 s on 8 vCPUs (AMD EPYC).", "r²SCAN+rVV10 search for a saddle in our DFT code, with the learned potential PET-MAD choosing the steps, 2 runs (106 atoms): 153 to 180 s each on 16 vCPUs (AMD EPYC 9755).", "rev-vdW-DF2 single points on 5 structures in our DFT code, with a search for lower electronic states (106 atoms): 326 s on 16 vCPUs (AMD EPYC 9755).", "RPBE single points on 5 structures in our DFT code, with a search for lower electronic states (106 atoms): 212 s on 16 vCPUs (AMD EPYC 9755).", "HSE06-D3(BJ) single points on 5 structures in our DFT code, with a search for lower electronic states (106 atoms): 63 s on one H100.", "ωB97M-V single points on 5 structures in our DFT code, with a search for lower electronic states (106 atoms): 116 s on one H100.", "single points of a molecule or a capped cluster in HSE06-D3(BJ), ωB97M-V, r²SCAN+rVV10, in a triple-zeta basis, in our DFT code, 8 runs (2 to 11 atoms): 3 to 13 s each on 8 vCPUs (AMD EPYC, AMD EPYC 9755).", "CCSD(T) of a molecule or a capped cluster in a triple-zeta basis, with MP2 in a quadruple-zeta one, in our DFT code, 4 runs (2 to 9 atoms): 4 to 50 s each on 8 vCPUs (AMD EPYC, AMD EPYC 9755).", "CCSD(T) of a molecule or a capped cluster in a triple-zeta basis, with MP2 in a quadruple-zeta one, in our DFT code, 4 runs (11 atoms): 30 to 37 s each on 16 vCPUs (AMD EPYC 9755)."]}